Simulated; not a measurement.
{"formula": "TiRhIn", "space_group": "P-62m", "property": "electric field gradients and quadrupole couplings", "method": {"name": "r²SCAN", "program": "dft", "known_error": "In our tests on 74 crystals, none a known magnet or with a U, 83 quadrupole couplings lay typically 10% from the measured ones, but small ones can be far off, and in four salts with nearly degenerate d orbitals Fe's Mössbauer splittings were mostly 1.6 to 3 times too large."}, "notes": ["The gradients are for atoms at rest. Vzz is the tensor's principal value of largest size. A coupling is the size of eQVzz/h, for the isotope's tabulated quadrupole moment Q (Stone, IAEA, INDC(NDS)-0833, 2021). A site's number counts its element's sites in the structure's order.", "Spin–orbit coupling is left out, which can move the gradients at and beside In. In our tests it moved some heavy elements' by next to nothing, and Bi's in Bi₂Se₃ by over half."], "caution": "Some of these results are doubtful; see the notes after them.", "values": {"sites": {"Ti": {"Vzz_1e21_V_per_m2": 1.17, "asymmetry": 0.97, "isotope": "49Ti", "quadrupole_coupling_size_MHz": 6.98, "highest_NQR_line_MHz": 1.34}, "Rh1": {"Vzz_1e21_V_per_m2": 7.87, "asymmetry": 0.01}, "Rh2": {"Vzz_1e21_V_per_m2": 8.0, "asymmetry": 0.46}, "In": {"Vzz_1e21_V_per_m2": 12.8, "asymmetry": 0.37, "Vzz_axis": "along c", "isotope": "115In", "quadrupole_coupling_size_MHz": 239, "highest_NQR_line_MHz": 39.4}}}, "structure": {"cell": {"a": 7.583, "c": 3.049}, "sites": [["Ti", "3f", 0.3808, 0, 0], ["Rh", "1a", 0, 0, 0], ["Rh", "2d", "1/3", "2/3", 0.5], ["In", "3g", 0.7102, 0, 0.5]], "relaxed_in": "r²SCAN", "starting_structure": "a calculated one from the Alexandria database"}, "ground_state": {"method": "r²SCAN", "program": "dft", "energy_above_hull_meV_per_atom": 83, "magnetic_order": "ferromagnetic", "kind_of_order_is_decided_in_this_method": false}, "notes_on_the_results": {"notes": ["By Löwdin's projections, In's p orbital along the axis of Vzz holds 0.73 electrons, and the two across it 0.91 each on average. These counts move charge from anions to cations, so they compare only between sites with like neighbours, and to about 0.03 electron. In our tests an imbalance of under 0.2 electron followed the gradient poorly.", "At Ti, Rh1 and Rh2, a coarser mesh of k-points may change the gradient by up to a quarter, or by 0.04 × 10²¹ V/m² where it is small.", "The gradients are those of the magnetic state, whose order, uneven filling of the orbitals or slight distortion can give a site a gradient or an asymmetry that the structure's symmetry forbids. Where it makes a site's atoms differ, the largest is given. Vzz runs from +11.6 to +12.8 at In and from −0.10 to +1.17 at Ti. An NQR line leaves out the hyperfine field of that order, which would split it.", "Where the asymmetry is near 1, Vzz's sign and axis say little.", "The remaining notes are on the crystal's structure and ground state.", "The magnetic order is undecided, since the lowest states are too close to rank with confidence. DFT often gives a metal weak moments that the real one lacks, so this one's may not be real.", "In its magnetic order, a distortion strains the crystal by up to 1.6% and shifts atoms by up to 0.05 Å, which is averaged out in the structure that is given."]}, "run_times": {"this_property": ["r²SCAN single point with electric field gradients, 2 runs (9 atoms, spin-polarised): 1.9 min (2,560 k-points) and 2.4 min (1,360 k-points) on 16 vCPUs.", "r²SCAN single point (9 atoms, 768 k-points, spin-polarised): 99 s on 16 vCPUs (Intel Xeon).", "Together these used 95 vCPU-minutes."]}}